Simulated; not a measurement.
{"formula": "V3OI7", "space_group": "P3m1", "property": "one free layer's structure and bands, and the energy to peel it off the crystal", "method": {"name": "r²SCAN+U+rVV10 (U = 1 eV on V), with HSE06 for the gap that is marked so", "program": "dft", "known_error": "Layers with moments or a Hubbard U are all but untested against measurement, and in our tests of r²SCAN+rVV10 on others its exfoliation energies lay within the wide scatter of measurements for three crystals and 35% under the one measurement for a fourth, the gaps of 11 monolayers were on average a fifth narrower than tunnelling spectra give on a substrate (which itself narrows them), and the ionisation energies of three dichalcogenides were within 0.15 eV of the usual values on a substrate, so that with the narrow gaps their affinities came out 0.4 to 0.6 eV too large, while wide-gap BN's ionisation energy was 1.5 eV too small. Those tests were all without HSE06."}, "notes": ["The layer is polar, so its ionisation energies and affinities are for its lower face and then its upper one, by the heights in its structure.", "The layer's gap and levels depend on the Hubbard U, and on the program: in our tests on three such layers, two programs' gaps differed by 0.03 to 0.5 eV.", "The layer's other figures leave out spin–orbit coupling.", "The free layer keeps the order of spins that it has within the crystal, and no other was tried.", "The shortest contact between the crystal's layers is I–I.", "The layer was relaxed with about 14 Å of vacuum between its images, keeping its symmetry, and wasn't tested for distortions or unstable vibrations. Its cell is converged to about 0.3% by its stress, with any steps made between relaxations in fixed cells.", "The space group and the ground state are the bulk crystal's, as are the sizes of the errors in the later notes, though their warnings about the method hold for the layer too.", "The remaining notes are on the crystal's structure and ground state.", "The ground state's two gaps alone don't show whether spin–orbit coupling has inverted the bands.", "In our tests on five chlorides and bromides, the gap in r²SCAN with a U was up to 1.5 eV too narrow.", "With spin–orbit coupling a gap in r²SCAN+U+rVV10 is usually too narrow, unless the bands are inverted, so it needn't be nearer the real one than the gap without.", "r²SCAN+U+rVV10 can choose the wrong magnetic order, or give one to a crystal that really has none."], "caution": "Some of these results are doubtful; see the notes after them.", "structure": {"free_layer": {"layer_group_in_its_standard_setting": "p3m1", "cell": {"a": 7.617, "b": 7.617, "gamma": 120.0}, "columns": ["element", "x", "y", "height_Å", "moment_within_its_sphere_μB"], "atoms": [["V", 0.1887, 0.3773, -0.1, 1.65], ["V", 0.1887, 0.8113, -0.1, 1.65], ["V", 0.6227, 0.8113, -0.1, 1.65], ["O", 0.3333, 0.6667, -0.609, -0.1], ["I", 0.3321, 0.166, -1.68, -0.08], ["I", 0.834, 0.166, -1.68, -0.08], ["I", 0.834, 0.6679, -1.68, -0.08], ["I", 0.0, 0.0, 1.432, -0.07], ["I", 0.5022, 0.0043, 1.68, -0.06], ["I", 0.5022, 0.4978, 1.68, -0.06], ["I", 0.9957, 0.4978, 1.68, -0.06]], "relaxed_in": "r²SCAN+U+rVV10 (U = 1 eV on V)"}, "bulk_crystal": {"cell": {"a": 7.617, "c": 6.772}, "sites": [["V", "3d", 0.1444, 0.8556, 0], ["O", "1a", 0, 0, 0.076], ["I", "1b", "1/3", "2/3", 0.7747], ["I", "3d", 0.4996, 0.5004, 0.232], ["I", "3d", 0.8315, 0.1685, 0.7368]], "relaxed_in": "r²SCAN+U+rVV10 (U = 1 eV on V)", "starting_structure": "a calculated one from the Alexandria database"}}, "values": {"exfoliation_energy_meV_per_Å2": 14.0, "exfoliation_energy_meV_per_atom": 64, "layer_band_gap_eV": 0.34, "layer_gap_is_direct": false, "layer_least_direct_gap_within_one_spin_eV": 0.46, "layer_valence_top_at": "Γ", "layer_conduction_bottom_at": "K", "layer_band_gap_hse06_eV": 1.26, "layer_band_gap_with_spin_orbit_eV": 0.0, "layer_ionisation_energy_eV": [5.83, 5.65], "layer_electron_affinity_eV": [5.49, 5.31], "layer_step_in_vacuum_level_eV": 0.18, "layer_magnetic_order": "ferromagnetic", "layer_net_moment_μB_per_formula_unit": 6.0, "layer_thickness_between_outermost_nuclei_Å": 3.36, "layer_strain_when_freed_percent": 0.0, "layer_spacing_in_the_crystal_Å": 6.77, "shortest_contact_between_layers_Å": 4.06}, "ground_state": {"method": "r²SCAN+U+rVV10", "program": "dft", "energy_above_hull_meV_per_atom": 123, "magnetic_order": "ferromagnetic", "kind_of_order_is_decided_in_this_method": false}, "notes_on_the_results": {"notes": ["Where the edges lie is less sure than the gap, since other valleys may come close.", "In HSE06, by the DFT code, at the same positions and without spin–orbit coupling or a dipole correction, the layer's gap is 1.26 eV. The crystal's gap in HSE06 is 1.26 eV.", "In the DFT code's r²SCAN+U+rVV10, with no dipole correction, the layer's gap is none, or under 0.05 eV, with spin–orbit coupling and 0.34 eV without. The run with the coupling was started with the spins along the layer's normal. The coupling may have inverted the bands, which wasn't tested.", "Its electrons with a Hubbard U keep the orbitals that they fill in the crystal.", "The remaining notes are on the crystal's structure and ground state.", "The magnetic order is undecided, since the lowest states are too close to rank with confidence."]}, "run_times": {"this_property": ["r²SCAN+U+rVV10 single point, 6 runs (11 atoms, spin-polarised): from 36 s to 86 s (both of those: 96 k-points) on 4 vCPUs (Intel Xeon), summing to 6.1 min.", "r²SCAN+U+rVV10 single point, 4 runs (11 atoms, 96 k-points, spin-polarised): 24 to 61 s each on 16 vCPUs, summing to 3.0 min.", "r²SCAN+U+rVV10 relaxation in a fixed cell, 2 runs (11 atoms, 16 k-points, spin-polarised, cell with vacuum): 32 s (5 steps) and 46 s (4 steps) on 16 vCPUs (Intel Xeon).", "r²SCAN+U+rVV10 single point with band energies, 5 runs (11 atoms, spin-polarised, cell with vacuum): from 36 s (16 k-points, bands at 16 k-points) to 51 s (16 k-points, bands at 33 k-points) on 16 vCPUs (Intel Xeon), summing to 3.5 min.", "HSE06 single point with band energies, 2 runs (11 atoms, bands at 2 k-points, spin-polarised): 1.8 min (3×3×3 k-mesh) and 2.8 min (9 k-points, cell with vacuum) on 16 vCPUs (Intel Xeon).", "r²SCAN+U+rVV10+SOC single point with band energies (11 atoms, 36 k-points, bands at 11 k-points, cell with vacuum): 94 s on 16 vCPUs (Intel Xeon).", "Together these used 4.1 vCPU-hours."]}}